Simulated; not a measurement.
{"material": "amorphous Si₃N₄", "defect": "Ge in place of Si", "method": "These results are calculated by density functional theory, in the hybrid HSE06 unless a key names another functional. The film is modelled by 6 periodic cells, with no surface, which were chosen from 32 for a low energy, a wide gap and few dangling bonds. First learned NEP potentials quenched them from the melt at about 20 K/ps and a chosen density, with springs against gas molecules, and the learned PET-MAD-S 1.6 annealed those. r²SCAN then aged each by keeping whichever of over 100 local disturbances lowered it, and r²SCAN+rVV10 relaxed it to zero stress. Plain r²SCAN then relaxed its atoms once more. Each site is a random Si atom of a cell. The film only relaxes about the defect, and isn't melted or annealed with it, so an impurity that was there during growth may be bonded otherwise. Our plane-wave PAW DFT code relaxed each charge at fixed volume and spin, first in r²SCAN (500 eV) from distorted starts and from the neighbouring charges' structures, and then in HSE06 (450 eV) from the best of those, at Γ. Spin–orbit coupling and zero-point motion are left out. Charged cells have Kumagai and Oba's correction, and vertical levels that of Gake et al., both in our own code, with the film's dielectric constants from perturbation theory in r²SCAN, at Γ in one to three of its cells.", "known_error": "In our tests, mostly on vacancies, H and main-group guests in oxides and nitrides, a site's thermodynamic level in HSE06 moved by 0.05 eV in VASP at the same structures (root mean square), by 0.2 in a cell four times as large, and by 0.2 with 60% more starts, which moved a mean of six sites by 0.1. Most hardly moved, and a few by 1 eV or more. Those starts moved HSE06's vertical levels by 0.4 eV, and formation energies in both HSE06 and r²SCAN by 0.2, apart from two sites in Si₃N₄. Where we compared them, HSE06's gaps of such cells lay from about 1.5 eV under measured ones (SiO₂ and AlN) to about 1 over (Nb₂O₅), so whether a level near an edge is in a real film's gap isn't settled.", "check_against_measurements": "We found no measured level of an identified defect in an amorphous nitride. In HSE06, eleven vertical levels in amorphous oxides were 0.9 eV from measured absorption, photoemission and detrapping energies (root mean square), which misses our bar of 0.6, though an absorption also has the attraction that these leave out. The error in a change was 1.2 eV, against 2.1 for predicting none. HSE06's thermodynamic levels in two silicate glasses failed against redox potentials in melts: under 80% of pairs were in order, and changes were worse than predicting none. A melt compensates each charge and these cells don't, and the errors follow the defect's charge, by about 1 eV for each unit.", "definitions": "A level is the Fermi level at which two relaxed charges are equal in energy, whatever barrier lies between them. A vertical level keeps the atoms of its first charge, and has no attraction between electron and hole. Each method's edges are its own highest filled and lowest empty levels of the same cell with nothing added. They can be tail states, and they and the film's own traps can lie on the miscoordinated atoms that a fast quench leaves. U is the level at which a charge gains an electron less that at which it loses one. It is given only at sites where every carrier is on or beside the defect, and the spin on the Ge changes in both steps with no bond between anions made or broken, so its mean needn't be the difference of the mean levels. A carrier counts as spread if under about half of it lies in a sphere of 15 atoms' volume. So small a cell can't hold a shallow, hydrogen-like state. A state with no unpaired electron is spin-restricted. Each method has its own state of each charge, which is the lowest that it found, except that one with a spread carrier has to be 0.7 eV lower to count, and one with a carrier trapped elsewhere 0.5 eV. Charges that weren't tried can be lower, as the film itself can trap further carriers. A bond is any contact within 0.45 Å of the covalent radii's sum that no third atom bridges at over 80°. Formation energies have the Fermi level at the method's own valence edge, and exchange atoms with Ge and Si. They leave out what the glass itself gained, where undoing the defect shows a gain. If the Ge held all the change, its formal valence would be the charge plus 4. An atom's spin or share is that in its Voronoi cell.", "charges_tried": ["+1", "0", "−1", "−2"], "site": "4 of 6", "place_angstrom": [5.27, 7.87, 7.98], "bonds_of_the_Si_that_was_there_in_r2scan": "N at 1.70, N at 1.73, N at 1.74, N at 1.81 Å", "the_host_cells_atoms_by_number_of_bonds_in_r2scan": {"N": {"2": 3, "3": 56, "4": 5}, "Si": {"4": 46, "5": 2}}, "structure_before_relaxing_made_from_the_r2scan_host": {"lattice_angstrom": [[10.895, -0.11, -0.23], [-0.111, 10.593, 0.037], [-0.231, 0.037, 10.568]], "positions_angstrom": {"N1": [8.18, 4.23, 0.93], "N2": [6.52, 0.1, 9.46], "N3": [7.82, 9.2, 4.79], "N4": [3.16, 2.53, 0.58], "N5": [0.16, 4.86, 8.09], "N6": [5.73, 0.32, 6.84], "N7": [5.23, 3.56, 2.25], "N8": [5.9, 0.13, 4.06], "N9": [1.57, 10.33, 7.78], "N10": [7.11, 6.58, 0.59], "N11": [5.29, 4.15, 7.15], "N12": [2.09, 9.65, 10.44], "N13": [7.27, 9.54, 2.02], "N14": [4.32, 7.58, 6.56], "N15": [3.23, 3.65, 5.17], "N16": [2.48, 4.24, 2.72], "N17": [7.47, 2.34, 8.16], "N18": [1.25, 0.19, 2.22], "N19": [9.86, 2.35, 6.88], "N20": [9.54, 6.27, 9.98], "N21": [8.59, 1.46, 0.4], "N22": [4.88, 6.47, 9.06], "N23": [1.02, 7.09, 6.51], "N24": [9.58, 3.28, 4.01], "N25": [4.81, 5.26, 4.49], "N26": [6.9, 1.74, 2.34], "N27": [1.92, 1.7, 6.45], "N28": [6.91, 8.38, 7.76], "N29": [8.71, 10.39, 7.96], "N30": [4.51, 9.2, 8.72], "N31": [4.66, 8.19, 0.63], "N32": [4.71, 6.1, 1.79], "N33": [8.92, 7.16, 2.11], "N34": [7.29, 5.13, 8.63], "N35": [2.18, 9.92, 4.8], "N36": [9.76, 3.53, 9.56], "N37": [10.87, 2.75, 1.55], "N38": [7.17, 5.26, 3.31], "N39": [8.37, 8.78, 10.25], "N40": [5.85, 2.62, 10.38], "N41": [7.79, 4.11, 5.99], "N42": [1.22, 1.8, 4.05], "N43": [1.27, 2.48, 8.97], "N44": [5.33, 8.03, 3.6], "N45": [9.33, 7.93, 6.5], "N46": [3.6, 4.05, 9.38], "N47": [-0.28, 8.82, 8.97], "N48": [2.66, 8.55, 2.48], "N49": [1.31, 4.8, 0.21], "N50": [10.42, 10.21, 5.78], "N51": [2.99, 6.85, 4.39], "N52": [9.47, 0.51, 3.03], "N53": [5.72, 2.46, 4.88], "N54": [2.82, 5.52, 7.28], "N55": [0.02, 5.5, 2.73], "N56": [2.38, 7.81, 8.79], "N57": [3.78, 1.49, 3.0], "N58": [8.13, 1.24, 5.53], "N59": [3.88, 1.31, 8.79], "N60": [9.49, 5.95, 4.81], "N61": [0.95, 4.51, 5.32], "N62": [0.29, 7.95, 4.06], "N63": [0.25, 8.2, 1.18], "N64": [6.75, 6.78, 5.57], "Si65": [7.53, 9.54, 8.91], "Si66": [2.08, 3.61, 10.06], "Si67": [6.29, 0.96, 5.51], "Si68": [5.5, 5.11, 2.94], "Si69": [10.62, 7.15, 2.35], "Si70": [8.03, 5.71, 1.96], "Si71": [4.94, 7.01, 5.02], "Si72": [5.34, 6.65, 0.23], "Si73": [1.35, 0.1, 6.06], "Si74": [7.65, 8.09, 6.18], "Si75": [7.79, 5.53, 4.99], "Si76": [4.2, 5.05, 8.19], "Si77": [5.13, 0.16, 8.33], "Si78": [10.46, 7.28, 5.35], "Si79": [6.63, 3.06, 1.33], "Si80": [-0.21, 3.17, 8.38], "Si81": [4.85, 3.74, 5.55], "Si82": [8.1, 0.59, 1.91], "Si83": [1.75, 2.88, 5.28], "Si84": [2.38, 0.58, 3.5], "Si85": [2.02, 8.28, 4.08], "Si86": [7.11, 1.65, 9.69], "Si87": [3.44, 8.7, 9.91], "Si88": [10.62, 5.05, 9.49], "Si89": [6.99, 3.97, 7.55], "Si90": [8.9, 2.9, 5.45], "Si91": [9.89, 9.35, 7.28], "Si92": [9.53, 2.9, 0.5], "Si93": [7.93, 5.56, 10.0], "Si94": [7.91, 8.21, 1.15], "Si95": [9.12, -0.08, 4.68], "Si96": [0.98, 4.37, 1.87], "Si97": [1.35, 9.15, 8.96], "Si98": [4.19, 7.75, 2.26], "Si99": [2.68, 7.22, 7.19], "Si100": [3.54, 2.98, 2.14], "Si101": [11.0, 1.32, 2.58], "Si102": [2.93, 5.1, 4.26], "Si103": [5.48, 1.63, 3.37], "Si104": [6.51, 9.3, 3.63], "Si105": [1.56, 9.36, 1.39], "Si106": [1.18, 5.39, 6.84], "Si107": [2.27, 1.35, 8.1], "Si108": [10.42, 4.69, 4.07], "Si109": [8.53, 1.32, 7.27], "Si110": [9.9, 7.98, 10.1], "Si111": [4.21, 2.55, 9.93], "Ge112": [5.27, 7.87, 7.98]}}, "gap_in_hse06_ev": 4.14, "gap_in_r2scan_ev": 3.26, "levels": [{"charges": "+1/0", "above_valence_edge_in_hse06_ev": 0.17, "below_conduction_edge_in_hse06_ev": 3.96, "above_valence_edge_in_r2scan_ev": -0.28, "notes_on_hse06": ["Here the spin changes on the atoms beside the Ge, and hardly on the Ge itself."]}, {"charges": "0/−1", "above_valence_edge_in_hse06_ev": 2.68, "below_conduction_edge_in_hse06_ev": 1.45, "above_valence_edge_in_r2scan_ev": 2.02, "notes_on_hse06": ["Here a carrier lies mainly on the film's atoms beyond the defect's first neighbours at charge −1, in a trap that the film has anyway or that the defect made."]}, {"charges": "−1/−2", "above_valence_edge_in_hse06_ev": 2.49, "below_conduction_edge_in_hse06_ev": 1.65, "above_valence_edge_in_r2scan_ev": 1.94, "notes_on_hse06": ["Here a carrier lies mainly on the film's atoms beyond the defect's first neighbours at charge −1 and −2, in a trap that the film has anyway or that the defect made."]}, {"charges": "0/−2", "above_valence_edge_in_hse06_ev": 2.58, "below_conduction_edge_in_hse06_ev": 1.55, "above_valence_edge_in_r2scan_ev": 1.98, "notes_on_hse06": ["Here a carrier lies mainly on the film's atoms beyond the defect's first neighbours at charge −2, in a trap that the film has anyway or that the defect made."]}], "vertical_levels": [{"from_charge": "+1", "to_charge": "0", "above_valence_edge_in_hse06_ev": 1.21, "below_conduction_edge_in_hse06_ev": 2.93}], "states_in_hse06": [{"charge": "+1", "unpaired_electrons": 1, "carriers": "on or beside the defect", "lowest_of_the_charges_tried_at_fermi_levels": "below 0.17 eV", "formation_energy_in_r2scan_ev": 2.86, "correction_included_in_hse06_ev": 0.28, "bonds_of_the_added_Ge": "N at 1.79, N at 1.82, N at 1.88, N at 1.88 Å", "atoms_with_most_spin": [{"atom": "N30", "spin": 0.61, "from_the_added_atom_angstrom": 1.9, "bonds": "Si at 1.70, Si at 1.73, Ge at 1.88 Å"}, {"atom": "N56", "spin": 0.24, "from_the_added_atom_angstrom": 2.9, "bonds": "Si at 1.72, Si at 1.74, Si at 1.77 Å"}], "other_minima": [{"uncorrected_energy_over_this_in_hse06_ev": -0.12, "unpaired_electrons": 1, "carriers": "some trapped elsewhere in the film"}], "unpaired_electrons_tried_in_either_method": [1], "starts": {"HSE06": 3, "r²SCAN": 14}, "largest_force_ev_per_angstrom": 0.013, "relaxed_positions_of_atoms_that_moved_over_0.15_angstrom": {"N56": [2.52, 7.95, 8.67], "Ge112": [5.37, 7.75, 7.97]}}, {"charge": "0", "unpaired_electrons": 0, "lowest_of_the_charges_tried_at_fermi_levels": "above 0.17 eV and below 2.58 eV", "formation_energy_in_r2scan_ev": 2.59, "bonds_of_the_added_Ge": "N at 1.80, N at 1.81, N at 1.83, N at 1.91 Å", "unpaired_electrons_tried_in_either_method": [0], "starts": {"HSE06": 1, "r²SCAN": 8}, "largest_force_ev_per_angstrom": 0.045}, {"charge": "−1", "unpaired_electrons": 1, "carriers": "some trapped elsewhere in the film", "formation_energy_in_r2scan_ev": 4.61, "correction_included_in_hse06_ev": 0.12, "bonds_of_the_added_Ge": "N at 1.81, N at 1.81, N at 1.84, N at 1.91 Å", "atoms_with_most_spin": [{"atom": "Si79", "spin": 0.45, "from_the_added_atom_angstrom": 6.2, "bonds": "N at 1.70, N at 1.71, N at 1.76 Å"}, {"atom": "N1", "spin": 0.14, "from_the_added_atom_angstrom": 5.6, "bonds": "Si at 1.72, Si at 1.78, Si at 1.80 Å"}], "other_minima": [{"uncorrected_energy_over_this_in_hse06_ev": 1.38, "unpaired_electrons": 1, "carriers": "on or beside the defect"}], "unpaired_electrons_tried_in_either_method": [1], "starts": {"HSE06": 2, "r²SCAN": 11}, "largest_force_ev_per_angstrom": 0.041, "relaxed_positions_of_atoms_that_moved_over_0.15_angstrom": {"N1": [8.57, 4.46, 0.83], "N7": [5.05, 3.4, 2.46], "N20": [9.61, 6.34, 9.83], "Si79": [6.43, 3.08, 1.41], "Si100": [3.42, 2.88, 2.2]}}, {"charge": "−2", "unpaired_electrons": 0, "carriers": "some trapped elsewhere in the film", "lowest_of_the_charges_tried_at_fermi_levels": "above 2.58 eV", "formation_energy_in_r2scan_ev": 6.55, "correction_included_in_hse06_ev": 0.6, "bonds_of_the_added_Ge": "N at 1.81, N at 1.81, N at 1.85, N at 1.91 Å", "trapped_pairs": [{"what": "a pair of electrons", "mainly_on": [{"atom": "Si79", "share": 0.28, "from_the_added_atom_angstrom": 6.1, "bonds": "N at 1.74, N at 1.75, N at 1.80 Å"}, {"atom": "N1", "share": 0.12, "from_the_added_atom_angstrom": 5.7, "bonds": "Si at 1.72, Si at 1.75, Si at 1.79 Å"}]}], "unpaired_electrons_tried_in_either_method": [0, 2], "starts": {"HSE06": 1, "r²SCAN": 19}, "largest_force_ev_per_angstrom": 0.04, "relaxed_positions_of_atoms_that_moved_over_0.15_angstrom": {"N1": [8.69, 4.51, 0.81], "N7": [4.98, 3.33, 2.53], "N20": [9.61, 6.37, 9.78], "N51": [3.0, 6.81, 4.23], "N57": [3.68, 1.34, 3.04], "N61": [0.86, 4.4, 5.4], "Si68": [5.65, 4.93, 2.83], "Si79": [6.39, 3.21, 1.42], "Si100": [3.38, 2.83, 2.21], "Si102": [3.08, 5.09, 4.11]}}]}